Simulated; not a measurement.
{"formula": "Na3PaSn2Se6", "space_group": "C2/m", "property": "orbital make-up of the electronic states", "method": {"name": "r²SCAN+rVV10, with Löwdin's projections of the states", "program": "our DFT code", "known_error": "In our tests on 61 crystals, our DFT code and VASP agreed within 0.05 eV on a centre and 1 point on a share nine times in ten, but another choice of orbitals often changes a share by 10 to 60% of itself, and typically moves a centre by 0.1 eV, or by 0.3 for an early metal's d and 0.7 for a metal's p."}, "notes": ["Our DFT code projects the states on free atoms' orbitals, made orthogonal by Löwdin's method, and our own script averages over energy, so counts and shares are approximate.", "A shell's centre is the mean energy of the middle 80% of its filled states, over all its element's atoms, and its marks are the means around their 10% and 90% points. Its count includes its share of the bonds, so a formally empty shell has one too.", "Energies are from the valence-band top, and states are counted down to −12 eV, or −17 for Pa 6d, Sn 5s, Sn 5p and Se 4p. A shell may have gaps between its marks, so its centre is a mean and needn't be a level. Weight in a distant band can pull a mark far out, and the centre too.", "In reality the 5f states of Pa are much changed by spin–orbit coupling and by correlation, which are left out, so their figures are only a rough guide.", "The shares of the highest filled and the lowest empty state are means over any states that are degenerate with them. Those within 0.3 eV can differ, since a flatter band nearby can outweigh that state.", "The rest of the states lies in shells that aren't named, such as most elements' outer s, or in no orbital, as between the atoms. Most metals' empty p shells aren't projected on, so their neighbours' counts and shares take in part of that weight.", "The d shell of Pa is wide enough to take in part of the neighbours' states, so its weight in the filled states can be too high.", "These states are calculated without spin–orbit coupling, which would split Se 4p and Sn 5p.", "The remaining notes are on the crystal's structure and ground state.", "Few compounds of Pa have been made, so a missing competing phase is likelier than usual.", "With spin–orbit coupling a gap in r²SCAN+rVV10 is usually too narrow, so it needn't be nearer the real one than the gap without."], "caution": "The crystal's structure or ground state is in some doubt; see the notes after the results.", "values": {"filled_shells": {"Pa 6d": {"electrons_per_atom": 2.8, "centre_eV": null, "lower_mark_eV": null, "upper_mark_eV": -0.9}, "Pa 5f": {"electrons_per_atom": 1.6, "centre_eV": -1.54, "lower_mark_eV": -2.8, "upper_mark_eV": -0.3}, "Sn 5s": {"electrons_per_atom": 1.9, "centre_eV": -5.28, "lower_mark_eV": -8.2, "upper_mark_eV": -0.4}, "Sn 5p": {"electrons_per_atom": 1.7, "centre_eV": null, "lower_mark_eV": null, "upper_mark_eV": -2.2}, "Se 4p": {"electrons_per_atom": 4.6, "centre_eV": -2.46, "lower_mark_eV": -4.3, "upper_mark_eV": -1.2}}, "shares_within_0.3_eV_of_the_valence_band_top_percent": {"Se 4p": 50, "Sn 5s": 26, "Pa 5f": 17, "Pa 6d": 4, "Sn 5p": 1, "the rest": 3}, "shares_within_0.3_eV_of_the_conduction_band_bottom_percent": {"Pa 5f": 93, "Sn 5p": 3, "Se 4p": 3, "the rest": 1}, "shares_of_the_highest_filled_state_percent": {"Se 4p": 48, "Pa 5f": 25, "Sn 5s": 24, "the rest": 2}, "shares_of_the_lowest_empty_state_percent": {"Pa 5f": 96, "Sn 5p": 3, "the rest": 1}}, "structure": {"cell": {"a": 7.366, "b": 12.768, "c": 7.133, "beta": 110.26}, "sites": [["Na", "2a", 0, 0, 0], ["Na", "4g", 0, 0.3258, 0], ["Pa", "2d", 0, 0.5, 0.5], ["Sn", "4h", 0, 0.1651, 0.5], ["Se", "4i", 0.2648, 0, 0.7329], ["Se", "8j", 0.2352, 0.3432, 0.7347]], "relaxed_in": "r²SCAN+rVV10", "starting_structure": "a calculated one from the Alexandria database"}, "ground_state": {"method": "r²SCAN+rVV10", "program": "our DFT code", "energy_above_hull_meV_per_atom": 2, "magnetic_order": "none"}, "notes_on_the_results": {"notes": ["Part of Pa 6d lies far down, among the s bands, which pull its lower mark down to −12.7 eV, and can pull its centre too, which comes out at −4.35 eV, so neither is given as a value.", "Part of Sn 5p lies far down, among the s bands, which pull its lower mark down to −12.1 eV, and can pull its centre too, which comes out at −4.19 eV, so neither is given as a value.", "The remaining notes are on the crystal's structure and ground state.", "At its size, the gap in r²SCAN+rVV10 is typically 20 to 40% too narrow, by our tests, and can be under half the real one."]}, "run_times": {"this_property": ["Our DFT code, r²SCAN+rVV10 single point with density of states (12 atoms, 4×4×4 k-mesh, 9×9×9 k-mesh for the density of states): 53 s on 16 vCPUs (Intel Xeon)."]}}